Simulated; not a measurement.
{"formula": "Cs2CeBr4Cl2", "space_group": "C2/m", "property": "spin–orbit splittings at the band edges", "method": {"name": "r²SCAN with spin–orbit coupling", "program": "dft", "known_error": "In our tests on 11 semiconductors with no atom heavier than tellurium, r²SCAN's split-off energies were typically 5% under the measured ones (in Carrier and Wei, arXiv:cond-mat/0403409), while its gaps are usually too narrow, and its spin splittings have had only one test against measurement (Sakano et al., arXiv:1205.3005)."}, "notes": ["The bands, and so the gap, were made self-consistent with spin–orbit coupling, with no atom moved.", "The crystal has an inversion, which with time reversal keeps every level twofold, so no band's spins are split.", "Coordinates of k are in the reciprocal axes of the conventional cell.", "The remaining notes are on the crystal's structure and ground state.", "The gap of a halide in r²SCAN+rVV10 is typically 25 to 35% too narrow, by our tests."], "values": {"r²SCAN_gap_without_the_coupling_eV": 1.44, "r²SCAN_gap_with_the_coupling_eV": 1.35, "valence_top_at": "near k = (0.81, 0, −0.28)", "conduction_bottom_at": "zone-boundary point k = (1, 0, 0)", "valence_spin_splitting_meV": 0, "valence_spin_splitting_coefficient_α_eV_Å": 0, "conduction_spin_splitting_meV": 0, "conduction_spin_splitting_coefficient_α_eV_Å": 0}, "structure": {"cell": {"a": 13.144, "b": 7.739, "c": 6.198, "beta": 91.71}, "sites": [["Cs", "4i", 0.3305, 0, 0.7395], ["Ce", "2a", 0, 0, 0], ["Br", "8j", 0.0882, 0.2574, 0.755], ["Cl", "4i", 0.1655, 0, 0.2447]], "relaxed_in": "r²SCAN+rVV10", "starting_structure": "a calculated one from the Alexandria database"}, "ground_state": {"method": "r²SCAN+rVV10", "program": "dft", "energy_above_hull_meV_per_atom": 5, "magnetic_order": "none"}, "notes_on_the_results": {"notes": ["Without the coupling, neither edge is a threefold level that lies clear of the other bands, so no split-off energy is given."]}, "run_times": {"this_property": ["r²SCAN single point, 2 runs (9 atoms): 15 s (30 k-points) and 29 s (120 k-points) on 4 vCPUs (Intel Xeon).", "r²SCAN single point with band energies, 3 runs (9 atoms, 30 k-points): from 23 s (bands at 30 k-points) to 31 s (bands at 68 k-points) on 4 vCPUs (Intel Xeon), summing to 78 s.", "r²SCAN+SOC single point with band energies (9 atoms, 30 k-points, with a search for the band edges over many further k-points): 8 s on 16 vCPUs (AMD EPYC).", "Together these used 10 vCPU-minutes."]}}